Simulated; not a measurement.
{"formula": "LaAuZn2", "space_group": "Amm2", "property": "relaxed structure and formation energy", "method": {"name": "r²SCAN", "program": "our DFT code", "known_error": "On alloys and other crystals with few anions or none in our tests, it missed measured formation enthalpies by 0.05 eV per atom and volumes by 1.5% on average. Its competing phases and elements may have used any of our builds. Put on one zero, their energies agreed within 0.13 meV per atom in nine of ten, but about one magnetic run in fifty ended in another state."}, "notes": ["A learned potential took the relaxation's first steps, and DFT finished it. No distortion of lower symmetry was looked for, except any that an order of spins or orbitals brings, so the crystal may be unstable against one.", "The values with spin–orbit coupling rest on a further run, with no atom moved. All the others leave it out. In our tests on six compounds, our DFT code and VASP differed by 0.01 eV per atom on average in the coupling's effect on the formation energy.", "The hull is built from a list of measured and predicted phases of these elements, in the same method. Most of those were relaxed by a learned potential and then loosely by DFT, which in a few left the potential's cell as it was.", "In our tests the cohesive energies of 22 transition metals missed by 0.4 eV per atom on average, and a compound carries its elements' errors in proportion.", "The states at the Fermi level are averaged over about 0.1 eV.", "A label such as La1 counts that element's sites, in the structure's order.", "The formation energy is relative to double hcp La, fcc Au and hcp Zn."], "structure": {"cell": {"a": 6.964, "b": 4.509, "c": 10.47}, "sites": [["La", "2a", 0, 0, 0], ["La", "2b", 0.5, 0, 0.1694], ["Au", "4c", 0.2004, 0, 0.7074], ["Zn", "2a", 0, 0, 0.3005], ["Zn", "2b", 0.5, 0, 0.8784], ["Zn", "4c", 0.3155, 0, 0.4532]], "relaxed_in": "r²SCAN", "before_relaxation": {"source": "a calculated one from the Alexandria database", "space_group": "Amm2", "cell": {"a": 7.08, "b": 4.507, "c": 10.556}, "sites": [["La", "2a", 0, 0, 0], ["La", "2b", 0.5, 0, 0.1643], ["Au", "4c", 0.2006, 0, 0.7044], ["Zn", "2a", 0, 0, 0.2997], ["Zn", "2b", 0.5, 0, 0.8741], ["Zn", "4c", 0.3144, 0, 0.4497]]}}, "values": {"formation_energy_eV_per_atom": -0.532, "energy_above_hull_meV_per_atom": 63, "cohesive_energy_eV_per_atom": 3.11, "band_gap_eV": 0.0, "states_at_fermi_level_per_eV_per_atom": 0.52, "unenhanced_sommerfeld_coefficient_mJ_per_K2_per_mol_of_atoms": 1.23, "density_g_per_cm3": 9.43, "volume_Å3_per_atom": 20.55, "magnetic_order": "none", "formation_energy_with_spin_orbit_eV_per_atom": -0.544, "band_gap_with_spin_orbit_eV": 0.0, "states_at_fermi_level_with_spin_orbit_per_eV_per_atom": 0.52, "dimensions_of_bonding": 3, "is_polar": true, "nearest_neighbours_Å": {"Zn–Zn": 2.57, "Au–Zn": 2.75, "La–Zn": 3.05}, "neighbours": {"La1": "7 Zn (2 at 3.07, 1 at 3.15 and 4 at 3.19 Å), 6 Au (2 at 3.37 and 4 at 3.43 Å) and 2 La at 3.91 Å [2 more Zn at 3.71 Å]", "La2": "11 Zn at 3.05 to 3.74 Å, 4 Au at 3.10 Å and 2 La at 3.91 Å", "Au": "4 Zn (1 at 2.75, 1 at 2.78 and 2 at 2.83 Å), 1 Au at 2.79 Å and 5 La (2 at 3.10, 1 at 3.37 and 2 at 3.43 Å)", "Zn1": "2 Zn at 2.72 Å, 4 Au at 2.83 Å and 3 La (2 at 3.07 and 1 at 3.15 Å)", "Zn2": "4 Zn at 2.71 Å, 2 Au at 2.75 Å and 3 La (1 at 3.05 and 2 at 3.14 Å)", "Zn3": "4 Zn (1 at 2.57, 2 at 2.71 and 1 at 2.72 Å), 1 Au at 2.78 Å and 5 La (2 at 3.19, 1 at 3.24 and 2 at 3.44 Å)"}, "lowest_mixture_of_other_formulas": [{"formula": "La3Au4Zn2", "space_group": "C2/m", "share_of_atoms": 0.422, "formation_energy_eV_per_atom": -0.798, "structure_is_from": "OQMD"}, {"formula": "La3Zn22", "space_group": "I4_1/amd", "share_of_atoms": 0.391, "formation_energy_eV_per_atom": -0.314, "structure_is_from": "the Materials Project"}, {"formula": "LaAuZn", "space_group": "Pnma", "share_of_atoms": 0.188, "formation_energy_eV_per_atom": -0.725, "structure_is_by_analogy": true}], "energy_above_that_mixture_meV_per_atom": 63}, "notes_on_the_results": {"notes": ["Another structure of this formula, one from Alexandria in space group Cmcm, lies 44 meV per atom below the crystal. That structure has a formation energy of −0.576 eV per atom and 20.5 Å³ per atom, and is listed with 8 atoms in its primitive cell. On its own mesh of k-points, that structure's gap is zero in r²SCAN.", "No lower state came from starting with parallel or opposed spins."]}, "run_times": {"relaxation_and_ground_state": ["The learned potential PET-MAD, first guess at the structure, which DFT may not use (8 atoms): 14 s on 4 vCPUs (AMD EPYC).", "Our DFT code, r²SCAN single point, 7 runs (8 atoms): from 16 s (192 k-points, spin-polarised, light settings) to 57 s (576 k-points) on 4 vCPUs, summing to 4.0 min.", "Our DFT code, r²SCAN single point, 4 runs (16 atoms, 96 k-points, spin-polarised, light settings): 19 to 36 s each on 16 vCPUs (Intel Xeon), summing to 1.7 min.", "Our DFT code, r²SCAN relaxation, 2 runs (8 atoms, 5 steps): 26 s (240 k-points) and 32 s (576 k-points) on 16 vCPUs (Intel Xeon).", "Our DFT code, r²SCAN single point with band energies (8 atoms, 300 k-points, bands at 244 k-points): 20 s on 16 vCPUs (Intel Xeon).", "Our DFT code, r²SCAN single point with density of states (8 atoms, 144 k-points, 1,152-point k-mesh for the density of states): 20 s on 16 vCPUs (Intel Xeon).", "Our DFT code, r²SCAN+SOC single point with density of states (8 atoms, 144 k-points, 1,152-point k-mesh for the density of states): 53 s on 16 vCPUs (Intel Xeon).", "Together these used 84 vCPU-minutes."]}}